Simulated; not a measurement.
{"film": "amorphous In–Ga oxide (In:Ga = 1:5)", "defect": "one H in an oxygen vacancy", "method": "Plane-wave PAW DFT in VASP 6.6.1, with the potentials In_d, Ga_d_GW, Zn, O and H, at 450 eV, in a periodic amorphous cell of about 72 metal atoms, made self-consistent at the one k-point (¼, ¼, ¼). Each run begins with a rough one in PBEsol, which in a charged cell gives a BRMIX warning, as it starts from neutral atoms. Every run is a single point at a structure that r²SCAN relaxed in our DFT code, in a cell that a learned potential had quenched. A defect's structure is a minimum from a search about one site. It needn't be the lowest there, nor its charge the stable one. The cell has one defect for about 100 O, and a uniform background cancels any charge. Its O are matched to the perfect film's by the least movement, which also names any vacant site, and a distance from the defect is from the nearest of that site and its H. r²SCAN and LAK are meta-GGAs, and HSE06 is a screened hybrid. A quadrupole coupling, as NMR sees it, is C_Q = eQV_zz/h, where V_zz is the largest principal value in size of the electric field gradient at the nucleus, with the atoms at rest and no spin. η is that tensor's asymmetry, from 0 to 1, and near 1 the sign of C_Q means little. Q is 2.85783 for ²H, −25.58 for ¹⁷O, 772 for ¹¹⁵In, 107 for ⁷¹Ga and 122 for ⁶⁷Zn, in mb (Pyykkö, Mol. Phys. 116, 1328, 2018), the last good to 8%. The cores are frozen, so their polarisation is left out. The atoms described are any H, any hydroxyl's O, the nearest metal to any H on metal and, where electrons are trapped, the nearby metal or pair of metals whose spheres gain most s electrons in r²SCAN. Beside an H, those must also match the metals that hold the electrons in our DFT code. If that leaves no O or no metal, the most changed one is added, which is that within 4 Å whose 1s level the defect moves most, up or down. In, Ga and Zn count as bonded to O within 2.65, 2.35 and 2.5 Å, and to H within 2.45, 2.2 and 2.25, and H to O within 1.3.", "film's_making": "The film is modelled by 8 cubic, periodic and stoichiometric cells of 180 atoms, with no surface and no hydrogen of their own. A learned potential cooled each from a melt, at 10 K/ps from 1,900 to 700 K, at no pressure. r²SCAN relaxed the cells to zero pressure, though a cube keeps a shear stress of about 1 GPa, and aged them: it put a vacancy (neutral, and +2) or a proton at each O, or a hydride beside each metal atom, relaxed, undid that and relaxed again, and kept any form that was over 0.04 eV lower with no O–O or metal–metal bond. A wider search can still find lower ones. A sputtered or ALD film isn't made so, and its structure may differ.", "known_errors": "Against PySCF's r²SCAN with all electrons in 11 small molecules, the gradients at In, Ga and Zn were on average 10 to 12% too small with the usual potentials, and 2 to 4% with semicore ones, which free the next s and p shells. With either they were about 4% too small at O, and 3% too large at H. In four cells of amorphous InGaZnO₄, semicore potentials raised In's by 10%, Ga's by 9% and Zn's by 4%. No value here is corrected for that. In five defects' cells with the usual potentials, a cutoff of 600 eV or four k-points moved an element's in r²SCAN by under 1% on average. No larger cell was tried, and no second code has repeated a film.", "lab_check": "Against seven measured couplings of Zn, Ga and O in crystalline oxides and hydroxides, r²SCAN's median miss was 20%, which misses our bar of 15%, LAK's 20% and HSE06's 18%. r²SCAN's were 20 to 26% too small at three Ga, 43% at the one Zn, and up to 17% too large at three O. With semicore potentials, which we tried afterwards, its median miss was 18%. We found none at In or H, or in a film.", "series": "Quadrupole couplings: single H atoms in oxygen vacancies in amorphous In–Ga oxide (In:Ga = 1:5)", "cell": {"name": "cell 8, site 131", "atoms_with_no_defect": "In12 Ga60 O108", "side_Å": 12.98, "film's_density_g/cm³": 5.5}, "charge": "+1", "hydrogen_is": "H on metal", "metals_about_the_vacant_site_in_the_perfect_film": "Ga3", "atoms_within_4_Å_of_the_defect_or_described_below,_by_their_numbers_in_this_cell,_xyz_in_Å": "the vacant site: 0.26 -0.07 0.40; H 179: 0.00 0.00 0.00; Ga 48: 1.06 1.17 0.76; Ga 55: 0.21 -0.86 -1.32; O 170: 1.24 0.39 2.39; O 98: -1.99 -0.56 1.16; O 145: 2.05 1.41 -0.68; O 100: -1.50 -1.43 -1.68; O 96: -0.03 2.69 0.70; O 117: 1.03 -2.47 -0.84; O 85: -1.62 1.86 -1.64; O 142: 1.16 -0.39 -2.80; O 73: 2.25 -2.13 1.65; Ga 68: -2.87 -1.25 -0.41; Ga 40: -0.76 3.32 -0.93; Ga 70: 2.96 -0.62 2.76; Ga 37: -2.67 0.60 2.43; Ga 12: 2.80 -2.63 -0.14; In 10: -1.99 -2.42 2.25; O 87: -0.39 -3.70 1.31; Ga 42: 1.05 -3.25 2.44; Ga 50: -0.17 -3.83 -0.51; O 165: 3.62 -1.29 -1.17", "about_this_form": ["The film doesn't go back once this defect is undone, so its changes include a lasting rearrangement."], "nuclei": [{"nucleus": "²H of atom 179", "is": "an H on metal", "neighbours_(and_how_many_O_each_metal_has)": "Ga at 1.58 Å (3 O), Ga at 1.75 Å (3 O); nearest O at 2.37 and 2.58 Å", "C_Q_MHz": {"r²SCAN": 0.097, "LAK": 0.1, "HSE06": 0.099}, "η": {"r²SCAN": 0.2, "LAK": 0.2, "HSE06": 0.19}}, {"nucleus": "¹⁷O of atom 87", "is": "the most changed O within 4 Å", "neighbours_(and_how_many_O_each_metal_has)": "Ga at 1.84 Å (4 O), Ga at 1.88 Å (4 O), In at 2.26 Å (6 O)", "from_the_defect_Å": 3.8, "in_the_perfect_film": "Ga at 1.85 Å (4 O), Ga at 2.07 Å (6 O), In at 2.22 Å (6 O)", "moved_from_there_Å": 1.0, "in_the_perfect_film_in_r²SCAN": {"C_Q_MHz": -5.4, "η": 0.52}, "C_Q_MHz": {"r²SCAN": 3.98, "LAK": -3.76, "HSE06": 4.21}, "η": {"r²SCAN": 0.98, "LAK": 0.95, "HSE06": 0.94}}, {"nucleus": "⁷¹Ga of atom 55", "is": "the nearest metal to an H on metal", "neighbours": "O at 1.82, 1.84 and 1.87 Å; H at 1.58 Å; nearest metal Ga at 3.02 Å", "from_the_defect_Å": 1.58, "in_the_perfect_film": "O at 1.86, 1.87, 1.91 and 1.92 Å; nearest metal Ga at 2.93 Å", "moved_from_there_Å": 0.94, "in_the_perfect_film_in_r²SCAN": {"C_Q_MHz": -11.6, "η": 0.53}, "C_Q_MHz": {"r²SCAN": -15.8, "LAK": -15.6, "HSE06": -16.0}, "η": {"r²SCAN": 0.62, "LAK": 0.64, "HSE06": 0.64}}], "other_atoms_within_4_Å": {"columns": "the atom (and its neighbours), its distance from the defect in Å, C_Q in MHz in the perfect film in r²SCAN, the same here in r²SCAN, LAK and HSE06, and η here in r²SCAN", "rows": ["Ga 48 (3 O and 1 H, was 4 O) 1.52 -26.8 -32.6 -32.6 -34.5 0.89", "O 170 (InGa2) 2.26 5.32 5.90 5.61 6.05 0.60", "O 98 (InGa2) 2.37 -4.78 4.26 4.04 4.39 0.70", "O 145 (Ga2) 2.56 -5.01 -7.45 -6.94 -7.72 0.04", "O 100 (Ga3) 2.67 5.70 5.12 4.81 5.32 0.23", "O 96 (Ga3) 2.78 5.05 5.42 4.98 5.67 0.46", "O 117 (Ga3) 2.81 5.33 6.11 5.73 6.31 0.05", "O 85 (In2Ga, was InGa2) 2.96 5.42 -3.69 -3.53 -3.76 0.98", "O 142 (Ga3) 3.05 6.41 5.96 5.58 6.12 0.14", "O 73 (Ga3) 3.12 5.28 7.14 6.76 7.33 0.29", "Ga 68 (5 O) 3.16 13.5 -15.1 -15.2 -15.6 0.97", "Ga 40 (4 O) 3.53 -19.3 -23.2 -23.3 -24.5 0.52", "Ga 70 (5 O, was 4 O) 3.62 29.1 10.7 10.6 11.0 0.71", "Ga 37 (4 O) 3.63 33.9 30.1 29.9 31.0 0.36", "Ga 12 (5 O) 3.65 -13.1 17.7 17.6 18.0 0.35", "In 10 (6 O, was 5 O) 3.74 252 200 199 211 0.76", "Ga 42 (4 O) 3.86 17.2 22.7 23.0 23.4 0.60", "Ga 50 (4 O) 3.87 20.3 21.9 21.8 22.5 0.73", "O 165 (InGa2) 3.90 5.98 5.75 5.38 5.98 0.33"]}, "run_times": ["r²SCAN ground state, with core levels and field gradients, in VASP, 2 runs (180 atoms): 617 to 735 s each on 16 vCPUs (Intel Xeon).", "LAK ground state, with core levels and field gradients, in VASP (180 atoms): 926 s on 16 vCPUs (AMD EPYC).", "HSE06 ground state, with core levels and field gradients, in VASP (180 atoms): 2,752 s on 16 vCPUs (AMD EPYC)."]}